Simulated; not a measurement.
{"material": "amorphous Hf₅₄Al₃₅Mg₁₁ oxide", "family": "amorphous high-κ oxides", "design": {"base": "Hf", "second": "Al", "second_percent": 35, "third": "Mg", "third_percent": 11, "fourth": null, "fourth_percent": 0, "nitrogen": 0}, "nominal_atomic_percent": {"Al": 12.89, "Hf": 19.89, "Mg": 4.05, "O": 63.17}, "method": "One cell of this glass, which learned potentials quenched from the melt and DFT then relaxed. One cell's values scatter about the glass's. Springs kept the hot anions from pairing. So fast a quench leaves more disorder than a real glass has, and the composition may really crystallise or unmix. VASP then calculated the cells in r²SCAN+rVV10 at one k-point, without spin. A cell counts as relaxed if no force is over 0.15 eV/Å. A learned potential proposes how the ions follow a strain or a field, and directions in which it slides are pinned. That can leave one cell's modulus a fifth too high. The moduli are Voigt's averages, an upper bound. Neighbours are counted within 1.32 times the cation's usual distance to its three nearest anions, and their means are over the cations. The mean bond length averages each kind of bond's median. The formation energy is from the elements' crystals and molecules, whose runs had their own cutoff and k-meshes, with no correction. The electrons' responses are plain r²SCAN's. The spectrum is of independent electrons on a finer mesh, with the empty bands raised by HSE06's shift. Tauc's line is fitted where α is 30,000 to 200,000 per cm, and no gap is given where it ends well below the cells' lowest transitions. The index is at 633 nm, from ε∞ in a finite field, with that spectrum's dispersion.", "check_against_measurements": {"summary": "Against measurements on dense films and bulk glasses of oxides and oxynitrides, this method's mean error, and its root-mean-square error in a change, were: density 1% low and 5% (45 cases); Young's modulus 18% low and 21% (29 cases); index 1% high and 3% (34 cases); dielectric constant κ 3% low and 37% (76 cases); Tauc gap 13% low and 23% (31 cases, and 1 with no value). Over amorphous materials of all sorts, they were 1% high and 2% for 50 bond lengths, and 1% high and 13% for 53 coordination numbers. No formation energy or thermal conductivity was compared.", "properties": {"density": {"bar": "met", "least_change_taken_as_resolved": "12%"}, "Young's modulus": {"bar": "missed, with an error in a change of 21% (23% among films), against a bar of 11% and 64% for predicting no change", "least_change_taken_as_resolved": "26%"}, "refractive index": {"bar": "missed, with an error in a change of 4.1% among films, against a bar of 3.5% and 19% for predicting no change", "least_change_taken_as_resolved": "7%"}, "dielectric constant κ": {"bar": "missed, with an error in a change of 37% (45% among films), against a bar of 15% and 90% for predicting no change", "least_change_taken_as_resolved": "57%"}, "Tauc gap": {"bar": "missed, with an error in a change of 23%, against a bar of 9% and 39% for predicting no change", "least_change_taken_as_resolved": "26%"}, "mean bond length": {"bar": "missed, with an error in a change of 2.7% among films, against a bar of 2% and 22% for predicting no change", "least_change_taken_as_resolved": "4%"}, "mean coordination number": {"bar": "missed, with an error in a change of 13% (15% among films), against a bar of 10% and 69% for predicting no change", "least_change_taken_as_resolved": "17%"}}}, "atoms_in_the_cell": {"Al": 14, "Hf": 20, "Mg": 4, "O": 65}, "density_g_per_cm3": 7.309, "youngs_modulus_gpa": 177.271, "mean_coordination": 5.737, "mean_bond_length_angstrom": 2.023, "formation_energy_ev_per_atom": -3.506, "bulk_modulus_gpa": 156.213, "shear_modulus_gpa": 67.616, "failures": [], "structure_from_the_learned_potential": {"cubic_cell_side_angstrom": 10.519, "positions_angstrom": {"Al": [[5.581, 7.647, 3.612], [10.4, 1.307, 4.774], [4.707, 2.895, 5.417], [2.55, 4.236, 7.617], [4.092, 1.733, 8.053], [6.722, 3.711, 1.236], [10.131, 8.822, 1.84], [8.491, 7.185, 3.9], [0.002, 8.904, 4.985], [0.483, 4.606, 9.578], [2.696, 1.505, 3.175], [8.014, 4.986, 9.269], [0.582, 2.86, 1.885], [7.121, 2.253, 9.212]], "Hf": [[7.212, 1.445, 6.384], [4.59, 6.663, 0.919], [5.341, 0.575, 1.019], [6.856, 5.188, 5.94], [2.608, 6.766, 5.699], [1.628, 7.854, 10.269], [2.542, 9.164, 2.788], [9.491, 5.625, 1.778], [9.092, 9.992, 8.765], [3.776, 4.605, 3.277], [0.139, 4.588, 4.858], [8.644, 0.869, 1.253], [4.244, 8.979, 8.63], [5.022, 5.817, 8.548], [3.925, 3.472, 0.341], [1.601, 0.794, 10.327], [7.456, 8.039, 0.308], [10.339, 6.669, 7.597], [4.321, 9.85, 5.605], [7.24, 8.331, 6.614]], "Mg": [[10.301, 2.541, 7.676], [7.745, 10.115, 3.775], [1.542, 9.917, 7.43], [8.098, 3.274, 3.76]], "O": [[5.821, 6.832, 6.907], [6.924, 6.734, 4.508], [0.25, 7.247, 1.089], [6.588, 3.183, 5.451], [8.543, 1.349, 4.722], [0.216, 4.335, 0.737], [5.547, 4.964, 0.111], [0.125, 8.519, 8.476], [5.934, 7.981, 1.792], [2.079, 5.394, 4.194], [7.819, 8.448, 8.732], [3.76, 8.064, 4.233], [5.211, 9.908, 10.073], [3.571, 2.946, 6.852], [1.105, 5.247, 6.631], [7.819, 3.56, 10.236], [8.334, 6.255, 10.494], [7.65, 2.336, 2.088], [2.326, 2.542, 1.508], [6.11, 9.135, 4.62], [6.737, 4.774, 8.035], [5.075, 3.394, 2.124], [2.917, 0.037, 4.287], [9.912, 6.215, 3.722], [8.552, 7.713, 2.209], [8.509, 6.709, 6.803], [4.876, 6.184, 2.89], [3.494, 2.73, 4.108], [10.11, 3.778, 3.043], [3.491, 7.19, 9.461], [5.862, 1.824, 8.01], [4.862, 4.746, 5.058], [0.242, 2.741, 5.753], [7.882, 0.768, 9.864], [3.718, 4.292, 9.037], [9.425, 10.272, 2.71], [5.813, 7.327, 9.753], [0.751, 8.631, 3.423], [6.896, 10.358, 1.925], [3.341, 1.708, 9.716], [8.354, 2.292, 7.795], [5.753, 2.293, 0.063], [1.096, 6.196, 9.209], [3.084, 8.472, 6.772], [3.026, 7.896, 1.342], [8.683, 4.552, 5.286], [5.291, 1.12, 5.484], [8.768, 8.636, 4.874], [1.297, 3.393, 8.634], [2.392, 9.587, 9.389], [7.705, 4.854, 2.277], [0.717, 7.608, 5.952], [3.552, 0.338, 1.94], [0.399, 10.413, 5.741], [0.376, 0.702, 8.672], [1.178, 9.705, 1.098], [9.589, 4.855, 8.513], [5.618, 9.405, 7.218], [3.17, 5.112, 1.3], [0.913, 1.601, 3.326], [8.171, 10.202, 6.943], [9.122, 9.361, 0.298], [3.466, 0.234, 7.399], [3.466, 5.731, 7.119], [10.458, 1.674, 0.703]]}}, "structure_relaxed_by_dft": {"cubic_cell_side_angstrom": 10.493, "positions_angstrom": {"Al": [[5.554, 7.593, 3.633], [10.376, 1.276, 4.721], [4.698, 2.888, 5.404], [2.51, 4.244, 7.583], [4.088, 1.746, 8.008], [6.644, 3.691, 1.184], [10.148, 8.799, 1.852], [8.478, 7.145, 3.912], [0.023, 8.868, 4.965], [0.462, 4.594, 9.563], [2.72, 1.476, 3.179], [7.941, 5.039, 9.307], [0.596, 2.852, 1.882], [7.114, 2.277, 9.155]], "Hf": [[7.192, 1.42, 6.347], [4.569, 6.646, 0.933], [5.496, 0.738, 1.179], [6.834, 5.163, 5.932], [2.605, 6.768, 5.666], [1.619, 7.829, 10.216], [2.566, 9.151, 2.76], [9.418, 5.612, 1.742], [9.091, 9.975, 8.732], [3.736, 4.575, 3.255], [0.123, 4.54, 4.832], [8.684, 0.841, 1.222], [4.313, 9.03, 8.727], [4.968, 5.861, 8.513], [3.879, 3.46, 0.291], [1.62, 0.813, 10.293], [7.377, 8.172, 0.386], [10.31, 6.651, 7.589], [4.31, 9.803, 5.621], [7.227, 8.314, 6.616]], "Mg": [[10.3, 2.462, 7.631], [7.764, 10.027, 3.735], [1.579, 9.875, 7.412], [8.013, 3.22, 3.718]], "O": [[5.785, 6.843, 6.877], [6.908, 6.697, 4.497], [0.229, 7.235, 1.06], [6.584, 3.159, 5.401], [8.515, 1.335, 4.67], [0.221, 4.343, 0.759], [5.527, 4.976, 0.1], [0.157, 8.494, 8.467], [5.869, 7.948, 1.84], [2.058, 5.353, 4.181], [7.81, 8.447, 8.742], [3.769, 8.019, 4.239], [5.204, 10.035, 10.169], [3.546, 2.955, 6.826], [1.066, 5.208, 6.615], [7.819, 3.561, 10.227], [8.212, 6.299, 0.057], [7.356, 2.124, 2.035], [2.326, 2.506, 1.47], [6.11, 9.108, 4.621], [6.701, 4.795, 8.039], [5.01, 3.317, 2.069], [2.908, 0.012, 4.301], [9.877, 6.159, 3.676], [8.529, 7.727, 2.232], [8.478, 6.694, 6.794], [4.867, 6.125, 2.893], [3.491, 2.712, 4.103], [10.024, 3.682, 3.034], [3.484, 7.193, 9.434], [5.855, 1.846, 7.951], [4.851, 4.728, 5.051], [0.236, 2.701, 5.716], [7.886, 0.791, 9.822], [3.677, 4.332, 8.999], [9.461, 10.266, 2.729], [5.762, 7.415, 9.751], [0.782, 8.574, 3.409], [7.018, 10.103, 1.771], [3.29, 1.752, 9.625], [8.343, 2.292, 7.748], [5.713, 2.341, 10.454], [1.13, 6.16, 9.169], [3.084, 8.449, 6.772], [2.986, 7.84, 1.344], [8.651, 4.547, 5.268], [5.27, 1.114, 5.467], [8.764, 8.596, 4.871], [1.258, 3.386, 8.604], [2.411, 9.584, 9.394], [7.667, 4.719, 2.275], [0.715, 7.573, 5.935], [3.672, 0.358, 1.996], [0.405, 10.378, 5.721], [0.39, 0.691, 8.639], [1.218, 9.716, 1.135], [9.522, 4.924, 8.563], [5.629, 9.418, 7.245], [3.145, 5.089, 1.294], [0.943, 1.585, 3.297], [8.187, 10.172, 6.91], [9.169, 9.386, 0.304], [3.476, 0.236, 7.388], [3.438, 5.728, 7.084], [10.437, 1.7, 0.675]]}}, "run_times": ["melt and quench on the learned potential PET-MAD-S 1.6 (with VASP's single points, to correct its pressure), 6 runs (98 to 103 atoms): 6,117 to 13,050 s each on 4 vCPUs (AMD EPYC).", "r²SCAN+rVV10 relaxation in VASP, 6 runs (98 to 103 atoms): 318 to 733 s each on 16 vCPUs (AMD EPYC).", "r²SCAN response to a field in VASP, 4 runs (98 to 103 atoms): 1,250 to 2,098 s each on 16 vCPUs (AMD EPYC).", "r²SCAN+rVV10 force constants in VASP, 4 runs (98 to 103 atoms): 511 to 719 s each on 16 vCPUs (AMD EPYC).", "r²SCAN+rVV10 elastic constants in VASP, 6 runs (98 to 103 atoms): 839 to 1,259 s each on 16 vCPUs (AMD EPYC, Intel Xeon).", "HSE06 levels in VASP, 4 runs (98 to 103 atoms): 166 to 211 s each on 16 vCPUs (AMD EPYC, Intel Xeon).", "r²SCAN optical spectrum in VASP, 4 runs (98 to 103 atoms): 651 to 1,187 s each on 16 vCPUs (AMD EPYC, Intel Xeon)."]}